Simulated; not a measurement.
{"formula": "HfTi3Bi2As2", "space_group": "P3m1", "property": "electric field gradients and quadrupole couplings", "method": {"name": "r²SCAN", "program": "dft", "known_error": "In our tests on 74 crystals, 83 quadrupole couplings of various elements lay typically 10% from the measured ones, and within 25% four times in five, though small ones can be far off."}, "notes": ["The gradients are for atoms at rest. Vzz is the tensor's principal value of largest size. A coupling is the size of eQVzz/h, for the isotope's tabulated quadrupole moment Q (Stone, IAEA, INDC(NDS)-0833, 2021, and for Bi arXiv:2503.19488). A site's number counts its element's sites in the structure's order. The gradients are calculated with harder PAW data than usual, which can change the gradients at elements other than Bi by about a tenth.", "Spin–orbit coupling is left out, which can move the gradients at and beside Hf and Bi. In our tests it moved some heavy elements' by next to nothing, and Bi's in Bi₂Se₃ by over half."], "values": {"sites": {"Hf": {"Vzz_1e21_V_per_m2": -3.16, "asymmetry": 0.0, "isotope": "177Hf", "quadrupole_coupling_size_MHz": 258, "highest_NQR_line_MHz": 55.3}, "Ti1": {"Vzz_1e21_V_per_m2": -0.76, "asymmetry": 0.0, "isotope": "49Ti", "quadrupole_coupling_size_MHz": 4.54, "highest_NQR_line_MHz": 0.972}, "Ti2": {"Vzz_1e21_V_per_m2": -0.83, "asymmetry": 0.0, "isotope": "49Ti", "quadrupole_coupling_size_MHz": 4.96, "highest_NQR_line_MHz": 1.06}, "Ti3": {"Vzz_1e21_V_per_m2": -1.08, "asymmetry": 0.0, "isotope": "49Ti", "quadrupole_coupling_size_MHz": 6.43, "highest_NQR_line_MHz": 1.38}, "Bi1": {"Vzz_1e21_V_per_m2": -19.0, "asymmetry": 0.0, "Vzz_axis": "along c", "isotope": "209Bi", "quadrupole_coupling_size_MHz": 194, "highest_NQR_line_MHz": 32.3}, "Bi2": {"Vzz_1e21_V_per_m2": -13.5, "asymmetry": 0.0, "Vzz_axis": "along c", "isotope": "209Bi", "quadrupole_coupling_size_MHz": 138, "highest_NQR_line_MHz": 23.0}, "As1": {"Vzz_1e21_V_per_m2": 1.88, "asymmetry": 0.0, "isotope": "75As", "quadrupole_coupling_size_MHz": 14.2, "highest_NQR_line_MHz": 7.08}, "As2": {"Vzz_1e21_V_per_m2": 1.48, "asymmetry": 0.0, "isotope": "75As", "quadrupole_coupling_size_MHz": 11.2, "highest_NQR_line_MHz": 5.58}}}, "structure": {"cell": {"a": 3.824, "c": 12.978}, "sites": [["Hf", "1a", 0, 0, 0], ["Ti", "1a", 0, 0, 0.3005], ["Ti", "1b", "1/3", "2/3", 0.4983], ["Ti", "1b", "1/3", "2/3", 0.7901], ["Bi", "1a", 0, 0, 0.6442], ["Bi", "1b", "1/3", "2/3", 0.1562], ["As", "1c", "2/3", "1/3", 0.3994], ["As", "1c", "2/3", "1/3", 0.888]], "relaxed_in": "r²SCAN", "starting_structure": "a calculated one from the Open Quantum Materials Database"}, "ground_state": {"method": "r²SCAN", "program": "dft", "energy_above_hull_meV_per_atom": 36, "magnetic_order": "none"}, "notes_on_the_results": {"notes": ["By Löwdin's projections, Bi1's p orbital along the axis of Vzz holds 1.30 electrons, and the two across it 1.21 each on average; Bi2's p orbital along the axis of Vzz holds 1.29 electrons, and the two across it 1.20 each on average. These counts move charge from anions to cations, so they compare only between sites with like neighbours, and to about 0.03 electron. In our tests an imbalance of under 0.2 electron followed the gradient poorly.", "At Hf, Ti1, Ti2, Ti3, As1 and As2, a coarser mesh of k-points may change the gradient by up to a quarter, or by 0.04 × 10²¹ V/m² where it is small."]}, "run_times": {"this_property": ["r²SCAN single point with electric field gradients, 2 runs (8 atoms, 800 eV cutoff): 60 s (1,445 k-points) and 1.8 min (3,087 k-points) on 16 vCPUs (AMD EPYC).", "r²SCAN single point (8 atoms, 676 k-points): 48 s on 4 vCPUs (AMD EPYC).", "Together these used 47 vCPU-minutes."]}}